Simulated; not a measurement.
{"formula": "KNi3(CO3)4", "space_group": "R32", "property": "a calculation that gave no result", "of": {"calculation": "magnetocrystalline anisotropy", "settings": {"functional": "r2SCAN", "self-consistent": false}}, "method": {"name": "magnetocrystalline anisotropy, for the crystal as relaxed in r²SCAN+U (U = 2.4 eV on Ni)", "program": "dft"}, "notes": ["The remaining notes are on the crystal's structure and ground state.", "r²SCAN+U can choose the wrong magnetic order, or give one to a crystal that really has none."], "caution": "The crystal's structure or ground state is in some doubt; see the notes after the results.", "structure": {"cell": {"a": 9.472, "c": 7.97}, "sites": [["K", "3a", 0, 0, 0], ["Ni", "9d", 0.5456, 0, 0], ["C", "3b", 0, 0, 0.5], ["C", "9e", 0.4535, 0, 0.5], ["O", "9e", 0.5918, 0, 0.5], ["O", "9e", 0.8643, 0, 0.5], ["O", "18f", 0.0071, 0.2089, 0.2055]], "relaxed_in": "r²SCAN+U (U = 2.4 eV on Ni)", "starting_structure": "a calculated one from the Alexandria database"}, "ground_state": {"method": "r²SCAN+U", "program": "dft", "energy_above_hull_meV_per_atom": 62, "magnetic_order": "ferromagnetic"}, "notes_on_the_results": {"notes": ["The anisotropy is not settled, since the spins' response to spin–orbit coupling comes out unstable. An unstable response may be the method's fault, or the calculated collinear order may be no minimum.", "The remaining notes are on the crystal's structure and ground state.", "The ground state's Fermi level lies about 0.3 eV below a gap of about 3.2 eV, with 1 hole between them for every 20 atoms. A functional without exact exchange, or a high symmetry, can spread out a carrier that the real crystal traps.", "The crystal comes out as a metal with its U, which suits insulators: a U favours moments, and an order of charges or orbitals that would open a gap can be missed."]}, "run_times": {"this_calculation": ["r²SCAN single point with force-theorem magnetic anisotropy, stopped by an error, 3 runs (20 atoms, 176 k-points, spin-polarised): 79 s to 2.2 min each on 16 vCPUs, summing to 5.2 min."]}}